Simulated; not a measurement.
{"formula": "BaSm2FeS5", "space_group": "I4/mcm", "property": "altermagnetism and spin splitting", "method": {"name": "r²SCAN", "program": "our DFT code", "known_error": "Its classing of a given order agreed with a second analysis for all 137 antiferromagnets in our tests, so it is as sure as the calculated order and structure."}, "notes": ["The class leaves out the moments of the 4f electrons that are held in the core, and so holds only while those have no order of their own.", "The remaining notes are on the crystal's structure and ground state.", "Sm is calculated as trivalent, with its 4f electrons held in the core, so their moment and levels are left out. Its PAW file is pslibrary's, regenerated with an added f projector that was set by agreement with VASP.", "Sm's empty 4f level may really lie below the conduction band, and narrow the gap.", "r²SCAN can choose the wrong magnetic order, or give one to a crystal that really has none."], "caution": "The crystal's structure or ground state is in some doubt; see the notes after the results.", "structure": {"cell": {"a": 7.803, "c": 13.462}, "sites": [["Ba", "4a", 0, 0, 0.25], ["Sm", "8h", 0.1619, 0.6619, 0], ["Fe", "4b", 0, 0.5, 0.25], ["S", "4c", 0, 0, 0], ["S", "16l", 0.1484, 0.6484, 0.3659]], "relaxed_in": "r²SCAN", "starting_structure": "a calculated one from the Materials Project"}, "values": {"is_altermagnet_without_4f_moments": false, "largest_spin_moment_within_a_sphere_without_4f_moments_μB": 3.22}, "ground_state": {"method": "r²SCAN", "program": "our DFT code", "energy_above_hull_meV_per_atom": 30, "magnetic_order_without_4f_moments": "antiferromagnetic"}, "notes_on_the_results": {"notes": ["In the calculated order, spins are opposed in half of the Fe–Fe pairs at 5.52 Å and in none at 6.73 Å. The real crystal's pattern can be another.", "It isn't an altermagnet, since a translation takes one spin's atoms to the other's, which makes the two spins' bands the same at every k-point. None of the orders that were searched is one.", "The remaining notes are on the crystal's structure and ground state.", "Calculated moments can open a gap as narrow as this crystal's in one that is really a metal, as r²SCAN's do in TaSe₂, though a real gap may also be wider."]}}